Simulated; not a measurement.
{"formula": "Pd6Au2Sb", "space_group": "C2/m", "property": "Bader charges", "method": {"name": "r²SCAN, with Bader's analysis of the density", "program": "our DFT code", "known_error": "In our tests on over 100 crystals, our DFT code's and VASP's mean charges of an element differed by 0.01 e in the median, and by about 0.3 e at most, in perchlorates, where our DFT code's match a calculation with all the electrons."}, "notes": ["Sites are numbered by element in the order of the structure's list, and are given only where an element's atoms differ by 0.05 e or more.", "A Bader charge is not an oxidation state: in a salt it's usually smaller, and in an alloy it also counts how the atoms share the space.", "Our own script averages the atoms' charges, and gives any maximum of the density on a bond between two like atoms of a non-metal or metalloid to those atoms.", "Electrons between the atoms, as in an electride, count as an atom's unless the density has a maximum there.", "The values leave out spin–orbit coupling."], "structure": {"cell": {"a": 8.73, "b": 4.126, "c": 8.353, "beta": 105}, "sites": [["Pd", "4i", 0.0091, 0, 0.3326], ["Pd", "4i", 0.3393, 0, 0.4446], ["Pd", "4i", 0.3431, 0, 0.1066], ["Au", "4i", 0.3163, 0, 0.7616], ["Sb", "2a", 0, 0, 0]], "relaxed_in": "r²SCAN", "starting_structure": "a calculated one from the Alexandria database"}, "values": {"mean_charges_e": {"Pd": -0.05, "Au": -0.22, "Sb": 0.73}, "charges_of_unlike_sites_e": {"Pd1": -0.04, "Pd2": 0.0, "Pd3": -0.11}, "mean_basin_volumes_Å3": {"Pd": 15.5, "Au": 17.6, "Sb": 17.0}}, "ground_state": {"method": "r²SCAN", "program": "our DFT code", "energy_above_hull_meV_per_atom": 65, "magnetic_order": "none"}, "run_times": {"this_property": ["Our DFT code, r²SCAN single point with Bader charges (9 atoms, 576 k-points): 9 s on 16 vCPUs (AMD EPYC)."]}}